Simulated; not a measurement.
{"formula": "Sb2Se2S", "space_group": "R-3m", "property": "infrared spectrum", "method": {"name": "r²SCAN+rVV10, from the harmonic vibrations at Γ and the Born charges, with the response to a field in r²SCAN", "program": "dft", "known_error": "In our tests of r²SCAN on 200 measured infrared and Raman lines of 41 crystals, half of the frequencies were within 1.6% and nine in ten within 7%, soft ones worst, but no intensity was compared with a measurement."}, "notes": ["By symmetry, the optical modes are 2A1g + 2Eg, seen in Raman spectra alone; and 2A2u + 2Eu, seen in infrared spectra alone.", "Only a few kinds of bond are examined in naming a mode's motion, so it may also stretch others.", "The lines are at their harmonic, transverse frequencies. Stability away from Γ wasn't calculated. Intensities are areas, averaged over directions and for a mole of the formula as it's written. A relative one has the largest as 100, and is null where symmetry forbids the line. Brackets give the direction of the field that is absorbed. Only the main shares of the kinetic energy are given.", "The remaining notes are on the crystal's structure and ground state.", "With spin–orbit coupling a gap in r²SCAN+rVV10 is usually too narrow, so it needn't be nearer the real one than the gap without."], "caution": "Some of these results are doubtful; see the notes after them.", "structure": {"cell": {"a": 3.984, "c": 28.56}, "sites": [["Sb", "6c", 0, 0, 0.395], ["Se", "6c", 0, 0, 0.2169], ["S", "3a", 0, 0, 0]], "relaxed_in": "r²SCAN+rVV10", "starting_structure": "a calculated one from the Alexandria database"}, "values": {"infrared_active_lines": 4, "strongest_line_cm-1": null}, "ground_state": {"method": "r²SCAN+rVV10", "program": "dft", "energy_above_hull_meV_per_atom": 24, "magnetic_order": "none"}, "notes_on_the_results": {"notes": ["In r²SCAN+rVV10 the least direct gap is only 0.12 eV, under our limit of 0.3 eV, below which the response to a field may not be converged. So the spectrum's numbers are only as calculated, and none but the number of lines counts as a value.", "The Born charges, as means over directions and each element's atoms, are 5.54 for Sb, −3.22 for Se and −4.63 for S. A line's dipole needn't follow from the mean Born charges, since their principal values run from 2.14 to 7.24 for Sb, from −4.47 to −0.72 for Se and from −5.53 to −2.85 for S.", "The highest longitudinal wave lies at 242 cm⁻¹.", "Spin–orbit coupling closes the gap in r²SCAN+rVV10, so these values, which leave it out, may be far off.", "The remaining notes are on the crystal's structure and ground state.", "Learned potentials relaxed some other structures of this formula and put them higher, and DFT didn't calculate them, so one may still be lower.", "In r²SCAN+rVV10, a gap as narrow as this crystal's is often half the real one, or less."]}, "run_times": {"this_property": ["r²SCAN+rVV10 finite-difference Γ-point phonons with their ground state (5 atoms, 392 k-points): 22 s on 16 vCPUs (AMD EPYC).", "r²SCAN DFPT permittivity and Born charges with their ground state (5 atoms, 392 k-points, further k-points of its own for the field's response): 37 s on 16 vCPUs (AMD EPYC).", "Together these used 16 vCPU-minutes."]}}